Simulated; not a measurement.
{"material": "amorphous SiO₂/largely crystalline HfO₂ with an oxide layer of 50% La and 50% Zr, at 3.6×10¹⁴ cations/cm²", "family": "thinner and thicker dipole layers between amorphous silica and largely crystalline hafnia", "design": {"dopant": "La", "codopant": "Zr", "share": 50, "cations": 4}, "added_cations_1e14_per_cm2": {"La": 1.81, "Zr": 1.81}, "method": "Learned potentials made this structure. NEP89 quenched the two films, and PET-MAD relaxed them, and then, with every mass set to 25 u, melted the middle of the stack at 5000 K, held it at 3200 K for 4.5 ps, cooled it to 1400 K in 9 ps and then to 100 K, and relaxed it. r²SCAN at 500 eV (PAW, Γ point, dipole correction) then relaxed it for up to 12 steps, towards 0.12 eV/Å. Atoms tagged 0 stayed where the potentials put them, and those tagged 2 moved as one body. The undoped stacks' and crystalline oxides' values were calculated beforehand in the DFT code, with the same PAW files. A threshold shift is the vacuum step of a blank, which is the same stack with a layer of HfO₂, less this stack's. The blank's layer has as many cations as this one. What HSE06 adds to the blank is taken from a blank with eight. No cell was tested for whether bonds still join the silica to the hafnia.", "check_against_measurements": "At this dose the method failed its check. With La, Al and Y, mean shifts from the blank were 0.165 V off, where predicting no shift gives 0.166, though the three came out in the measured order. From the stack with no layer, which wasn't the check's zero, they were 0.05 V off. The measured values were interpolated or scaled from other doses, and the other elements and quantities are unchecked at this one. Measured with La alone, in other stacks: −55 mV for each 10¹⁴/cm² (Suarez-Segovia et al., IEEE Electron Device Letters), and −0.35 V from a cap of unknown dose (Sato et al., VLSI Symposium 2008). No measured shift was compared for Zr.", "limits": "There is no silicon channel, gate metal or fixed charge, and the layer was put at the interface by hand. The potentials have no explicit long-range electrostatics. PET-MAD's energies favour large dipoles more than r²SCAN's do, so it probably exaggerates differences between layers. The slab's free faces can set its gap. The melt's height is fixed by an assumed volume for each oxide, which the added thickness mostly repeats.", "note": "This is one small glass. Its step scatters from glass to glass by 0.6 to 1.2 V, depending on the layer, so only the mean of many is a prediction. A state's shares are as the DFT code divides it among the atoms, and another division would give other shares.", "zero_of_the_shifts": "The blank only adds HfO₂ to HfO₂, which should shift nothing, yet its vacuum step lies 0.21 ± 0.05 V from that of the stack with no layer, for an unknown cause. So the zero of these shifts is unsure by about that much, and those from the blank were mostly more negative than the measured ones.", "threshold_shift_of_all_cells_V": {"mean": -0.257, "standard_error": 0.071, "cells": 127, "mean_from_the_stack_with_no_layer": -0.046}, "r2SCAN": {"vacuum_step_hafnia_less_silica_eV": -1.578, "slab_gap_eV": 3.951, "highest_filled_state_shares": {"O": 0.95, "Si": 0.01, "Hf": 0.03, "Zr": 0.01, "La": 0.0}, "lowest_empty_state_shares": {"O": 0.34, "Si": 0.01, "Hf": 0.1, "Zr": 0.01, "La": 0.55}, "threshold_shift_V": 0.202, "largest_force_left_eV_per_angstrom": 0.118, "dopants": {"La": {"effective_coordination_number": 3.38, "oxygen_bond_angstrom": 2.306, "share_of_its_oxygens_on_Si": 0.75, "share_of_its_oxygens_on_Hf": 0.12}, "Zr": {"effective_coordination_number": 5.04, "oxygen_bond_angstrom": 2.059, "share_of_its_oxygens_on_Si": 0.5, "share_of_its_oxygens_on_Hf": 0.38}}, "Si_O_Si_bridges": 41, "oxygens_on_one_Si": 15, "O_O_bonds": 0}, "structure_from_the_learned_potentials": {"cell_angstrom": [10.5, 10.5, 28.0], "elements": "O O O O Si O O Si O O O Si O O Si O O Si O O O O O O O O O O Si O Si O Si O O Si O Si O O O O Si O Si O O Si O O Si Si Si O O Si O O O O O Si Si O Si Si O Si Si Si O O O O O O O O O O Hf Hf Hf Hf Hf O Hf O O Hf Hf O O O O O O O O Hf O O O Hf Hf O Hf O O Hf Hf O Hf O O Hf O O O O O O Hf O O Hf Hf Hf O O Hf Hf Hf O Hf O O O O O O O O O O Zr O Zr O O La La O O O", "tags": "01000010101100001000110010110110011101110110101010101000111111100011011021212121222121112212122222112212122111122221211112211211211122221111122111111111111", "positions_angstrom": [[1.927, 1.31, 7.646], [8.956, 9.771, 9.984], [3.949, 4.829, 5.875], [0.362, 1.265, 5.525], [1.901, 1.433, 6.013], [4.692, 8.739, 5.391], [4.834, 8.222, 14.018], [2.369, 4.428, 6.005], [0.247, 3.848, 11.857], [0.579, 6.617, 7.449], [1.047, 6.323, 11.684], [6.058, 6.856, 10.246], [9.398, 4.539, 7.226], [5.057, 4.369, 8.076], [8.849, 8.543, 6.071], [2.846, 0.21, 5.499], [0.588, 9.063, 11.86], [0.757, 1.27, 8.763], [10.086, 7.746, 5.35], [2.122, 8.178, 5.87], [8.348, 2.051, 13.135], [8.904, 5.575, 11.762], [7.41, 8.107, 5.438], [7.438, 3.297, 8.451], [5.449, 2.738, 10.059], [5.612, 6.641, 6.685], [4.97, 7.826, 9.444], [2.501, 7.707, 13.118], [5.364, 5.053, 6.645], [2.788, 3.947, 11.322], [5.406, 1.202, 10.59], [6.166, 9.104, 7.509], [8.04, 3.655, 6.974], [1.708, 1.671, 12.21], [0.025, 5.09, 9.548], [8.741, 8.29, 9.253], [9.86, 1.13, 7.958], [0.015, 9.349, 10.378], [4.155, 1.138, 11.584], [0.989, 2.477, 9.79], [2.357, 2.89, 5.452], [7.475, 7.592, 9.921], [6.161, 9.749, 17.601], [6.804, 4.389, 6.164], [1.487, 2.975, 11.264], [1.598, 4.3, 7.461], [3.072, 10.247, 13.489], [5.981, 8.136, 6.201], [7.728, 9.804, 13.104], [1.528, 5.65, 5.25], [3.13, 1.202, 12.816], [9.491, 1.085, 6.371], [6.119, 3.893, 9.176], [8.904, 10.156, 5.919], [3.611, 9.394, 7.697], [0.962, 7.053, 5.932], [6.797, 0.947, 11.319], [7.507, 6.855, 14.276], [10.24, 7.823, 9.785], [0.979, 10.393, 9.632], [6.417, 5.284, 9.92], [7.325, 0.858, 12.859], [3.343, 8.775, 14.096], [8.875, 8.168, 7.645], [4.966, 9.235, 8.588], [0.256, 5.11, 7.964], [5.358, 6.646, 11.683], [10.331, 5.282, 11.155], [3.306, 9.262, 6.097], [0.922, 7.668, 12.617], [5.182, 0.072, 9.453], [8.444, 2.309, 6.151], [2.527, 6.685, 22.688], [2.597, 0.342, 19.083], [2.522, 1.436, 22.691], [3.554, 2.265, 13.99], [6.024, 9.125, 22.746], [0.905, 2.963, 16.984], [4.272, 1.475, 20.736], [4.701, 8.782, 17.888], [9.525, 5.314, 21.216], [4.275, 2.729, 22.32], [0.776, 7.977, 22.318], [9.716, 4.186, 17.203], [7.773, 7.978, 22.318], [2.36, 8.027, 18.459], [0.673, 6.908, 18.548], [9.54, 0.352, 19.121], [7.774, 1.478, 20.736], [0.775, 2.727, 22.319], [0.788, 1.574, 18.583], [2.525, 9.126, 22.75], [9.537, 5.492, 18.97], [0.776, 4.199, 20.93], [0.771, 1.477, 20.734], [2.525, 3.877, 22.748], [9.523, 6.682, 22.688], [7.772, 6.728, 20.733], [10.419, 7.768, 16.827], [2.699, 9.66, 17.286], [6.023, 6.684, 22.688], [9.525, 3.873, 22.741], [5.902, 9.944, 15.994], [2.527, 0.064, 21.221], [9.356, 9.474, 17.496], [6.024, 1.436, 22.691], [6.024, 5.314, 21.217], [4.226, 3.167, 16.953], [7.879, 3.241, 17.076], [7.888, 6.828, 18.685], [4.232, 1.787, 18.611], [7.774, 9.451, 20.93], [6.025, 0.064, 21.221], [9.525, 9.122, 22.742], [6.025, 3.876, 22.745], [7.837, 1.842, 18.614], [4.272, 6.726, 20.731], [3.891, 0.773, 16.838], [9.535, 8.11, 19.047], [2.527, 2.879, 18.935], [6.022, 5.851, 19.009], [4.274, 4.199, 20.931], [4.274, 7.976, 22.318], [5.868, 0.316, 18.913], [5.995, 3.63, 15.21], [7.775, 2.729, 22.319], [4.97, 1.853, 15.279], [6.1, 4.362, 17.124], [4.275, 9.449, 20.932], [2.554, 5.578, 19.102], [2.536, 4.279, 17.494], [4.174, 6.937, 18.594], [9.526, 0.064, 21.219], [0.778, 9.45, 20.932], [2.525, 5.314, 21.218], [7.774, 4.2, 20.929], [7.208, 8.576, 18.074], [6.004, 2.942, 18.692], [4.223, 5.666, 17.066], [2.692, 8.742, 15.554], [9.641, 2.808, 18.79], [9.525, 1.432, 22.691], [0.774, 6.725, 20.734], [9.486, 4.815, 15.226], [0.922, 5.47, 17.118], [6.79, 8.754, 14.477], [7.754, 5.829, 16.966], [9.25, 6.922, 15.29], [7.749, 0.367, 17.315], [8.437, 8.807, 15.739], [8.104, 4.244, 13.477], [3.665, 5.581, 12.501], [0.738, 10.46, 17.235], [10.481, 7.415, 13.85], [6.031, 1.05, 13.854]]}, "structure_after_r2SCAN": {"cell_angstrom": [10.5, 10.5, 28.0], "elements": "O O O O Si O O Si O O O Si O O Si O O Si O O O O O O O O O O Si O Si O Si O O Si O Si O O O O Si O Si O O Si O O Si Si Si O O Si O O O O O Si Si O Si Si O Si Si Si O O O O O O O O O O Hf Hf Hf Hf Hf O Hf O O Hf Hf O O O O O O O O Hf O O O Hf Hf O Hf O O Hf Hf O Hf O O Hf O O O O O O Hf O O Hf Hf Hf O O Hf Hf Hf O Hf O O O O O O O O O O Zr O Zr O O La La O O O", "tags": "01000010101100001000110010110110011101110110101010101000111111100011011021212121222121112212122222112212122111122221211112211211211122221111122111111111111", "positions_angstrom": [[1.927, 1.31, 7.646], [8.95, 9.796, 9.98], [3.949, 4.829, 5.875], [0.362, 1.265, 5.525], [1.901, 1.433, 6.013], [4.692, 8.739, 5.391], [4.947, 8.587, 13.939], [2.369, 4.428, 6.005], [0.279, 3.991, 11.849], [0.579, 6.617, 7.449], [1.098, 6.468, 11.71], [6.095, 6.868, 10.248], [9.398, 4.539, 7.226], [5.057, 4.369, 8.076], [8.849, 8.543, 6.071], [2.846, 0.21, 5.499], [0.539, 9.154, 11.902], [0.757, 1.27, 8.763], [10.086, 7.746, 5.35], [2.122, 8.178, 5.87], [8.154, 2.382, 13.06], [8.966, 5.778, 11.771], [7.41, 8.107, 5.438], [7.438, 3.297, 8.451], [5.475, 2.728, 10.065], [5.612, 6.641, 6.685], [4.986, 7.824, 9.45], [2.551, 7.901, 13.145], [5.364, 5.053, 6.645], [2.769, 4.011, 11.146], [5.378, 1.199, 10.613], [6.166, 9.104, 7.509], [8.04, 3.655, 6.974], [1.701, 1.835, 12.257], [0.05, 5.164, 9.554], [8.766, 8.314, 9.248], [9.86, 1.13, 7.958], [0.003, 9.391, 10.394], [4.112, 1.188, 11.598], [0.907, 2.494, 9.791], [2.357, 2.89, 5.452], [7.5, 7.588, 9.896], [6.251, 9.876, 17.735], [6.804, 4.389, 6.164], [1.456, 3.06, 11.217], [1.598, 4.3, 7.461], [3.001, 10.456, 13.612], [5.981, 8.136, 6.201], [7.951, 10.09, 13.269], [1.528, 5.65, 5.25], [3.128, 1.37, 12.855], [9.491, 1.085, 6.371], [6.12, 3.889, 9.177], [8.904, 10.156, 5.919], [3.611, 9.394, 7.697], [0.962, 7.053, 5.932], [6.728, 0.888, 11.393], [7.589, 7.1, 14.35], [10.27, 7.868, 9.788], [0.991, 10.41, 9.645], [6.415, 5.291, 9.915], [7.307, 1.035, 12.908], [3.417, 8.976, 14.117], [8.875, 8.168, 7.645], [4.966, 9.235, 8.588], [0.256, 5.11, 7.964], [5.44, 6.676, 11.709], [10.372, 5.423, 11.152], [3.306, 9.262, 6.097], [0.956, 7.805, 12.686], [5.153, 0.065, 9.475], [8.444, 2.309, 6.151], [2.628, 6.838, 22.799], [2.707, 0.471, 19.18], [2.624, 1.589, 22.802], [3.633, 2.463, 13.978], [6.126, 9.278, 22.858], [1.023, 3.086, 17.085], [4.373, 1.629, 20.848], [4.806, 8.912, 18.025], [9.626, 5.467, 21.327], [4.376, 2.882, 22.432], [0.877, 8.131, 22.429], [9.854, 4.314, 17.289], [7.875, 8.131, 22.429], [2.459, 8.157, 18.534], [0.767, 7.049, 18.649], [9.652, 0.5, 19.236], [7.875, 1.631, 20.847], [0.876, 2.881, 22.43], [0.897, 1.708, 18.687], [2.626, 9.279, 22.861], [9.62, 5.634, 19.046], [0.877, 4.352, 21.041], [0.872, 1.63, 20.846], [2.626, 4.03, 22.859], [9.624, 6.835, 22.8], [7.873, 6.881, 20.845], [10.522, 7.914, 16.936], [2.786, 9.777, 17.358], [6.124, 6.838, 22.799], [9.626, 4.027, 22.853], [6.008, 10.068, 16.138], [2.628, 0.217, 21.332], [9.454, 9.626, 17.614], [6.126, 1.589, 22.802], [6.126, 5.468, 21.328], [4.303, 3.297, 17.048], [7.988, 3.44, 17.232], [7.972, 6.968, 18.786], [4.324, 1.911, 18.708], [7.875, 9.604, 21.042], [6.126, 0.218, 21.332], [9.626, 9.275, 22.853], [6.126, 4.029, 22.856], [7.944, 2.006, 18.726], [4.374, 6.879, 20.842], [3.966, 0.905, 16.916], [9.639, 8.247, 19.156], [2.629, 3.019, 19.057], [6.118, 5.987, 19.143], [4.376, 4.352, 21.042], [4.375, 8.13, 22.429], [5.959, 0.456, 19.022], [6.093, 3.715, 15.328], [7.876, 2.882, 22.43], [4.989, 2.006, 15.338], [6.191, 4.498, 17.228], [4.376, 9.602, 21.043], [2.655, 5.723, 19.218], [2.642, 4.416, 17.62], [4.272, 7.071, 18.716], [9.627, 0.217, 21.33], [0.88, 9.604, 21.043], [2.626, 5.467, 21.329], [7.875, 4.354, 21.04], [7.331, 8.754, 18.239], [6.082, 3.076, 18.789], [4.324, 5.799, 17.195], [2.861, 8.861, 15.62], [9.767, 2.95, 18.892], [9.626, 1.585, 22.802], [0.875, 6.878, 20.845], [9.52, 5.005, 15.354], [1.035, 5.604, 17.224], [6.89, 9.026, 14.553], [7.744, 6.047, 17.043], [9.304, 7.113, 15.416], [7.864, 0.547, 17.431], [8.536, 8.99, 15.862], [8.088, 4.55, 13.537], [3.541, 5.733, 12.262], [0.85, 10.598, 17.342], [10.562, 7.502, 13.943], [6.031, 1.09, 13.955]]}, "run_times": ["melt and quench of 2 cells with the learned potential PET-MAD, 64 runs (155 atoms): 3,767 to 5,596 s each on 4 vCPUs (AMD EPYC, Intel Xeon).", "r²SCAN relaxation, 128 runs (155 atoms): 109 to 782 s each on 16 vCPUs (AMD EPYC, Intel Xeon).", "HSE06 single point, 3 runs (155 atoms): 532 to 714 s each on 16 vCPUs (AMD EPYC, Intel Xeon)."]}